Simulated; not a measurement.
{"formula": "InSBr", "space_group": "P3m1", "property": "spin–orbit splittings at the band edges", "method": {"name": "r²SCAN with spin–orbit coupling", "program": "dft", "known_error": "In our tests on 11 semiconductors with no atom heavier than tellurium, r²SCAN's split-off energies were typically 5% under the measured ones (in Carrier and Wei, arXiv:cond-mat/0403409), while its gaps are usually too narrow, and its spin splittings have had only one test against measurement (Sakano et al., arXiv:1205.3005)."}, "notes": ["The bands, and so the gap, were made self-consistent with spin–orbit coupling, with no atom moved.", "Coordinates of k are in the reciprocal axes of the conventional cell.", "The remaining notes are on the crystal's structure and ground state.", "The gap in r²SCAN+rVV10 is typically 20 to 30% too narrow, by our tests."], "structure": {"cell": {"a": 3.834, "c": 6.15}, "sites": [["In", "1a", 0, 0, 0], ["S", "1b", "1/3", "2/3", 0.1959], ["Br", "1c", "2/3", "1/3", 0.7019]], "relaxed_in": "r²SCAN+rVV10", "starting_structure": "a calculated one from the Alexandria database"}, "values": {"r²SCAN_gap_without_the_coupling_eV": 2.74, "r²SCAN_gap_with_the_coupling_eV": 2.7, "valence_top_at": "near k = (0.08, 0, 0)", "conduction_bottom_at": "Γ", "valence_spin_splitting_meV": 32, "conduction_spin_splitting_meV": 0, "conduction_spin_splitting_coefficient_α_eV_Å": 0.08}, "ground_state": {"method": "r²SCAN+rVV10", "program": "dft", "energy_above_hull_meV_per_atom": 0, "magnetic_order": "none"}, "notes_on_the_results": {"notes": ["Without the coupling, neither edge is a threefold level that lies clear of the other bands, so no split-off energy is given.", "Spins at the valence edge: the band's two branches lie 32 meV apart. The edge lies 0.158 Å⁻¹ from Γ, where time reversal makes them meet, and 44 meV higher than the band there. That is more than the splitting, so the edge has been moved by something else, and no linear coefficient describes it. Close to Γ the band's branches part by 2αk, with α of 0.28 eV Å across [0 0 1] and next to nothing along it, which doesn't count as the edge's.", "Spins at the conduction edge: the band's two branches lie within 1 meV of each other. Near Γ they part by 2αk, with a linear coefficient α of 0.08 eV Å across [0 0 1] and next to nothing along it. The spins circle round the point at right angles to k, in Rashba's pattern. Their component along any one axis makes up at most 50% of their squared length, with each direction of k weighted by its splitting squared. Rashba's pattern makes up 100% of the spins' squared length, with the same weights."]}, "run_times": {"this_property": ["r²SCAN single point, 2 runs (3 atoms): 5 s (144 k-points) and 7 s (576 k-points) on 4 vCPUs (Intel Xeon).", "r²SCAN single point with band energies, 3 runs (3 atoms, 144 k-points): from 3 s (bands at 27 k-points) to 5 s (bands at 126 k-points) on 4 vCPUs (Intel Xeon), summing to 11 s.", "r²SCAN+SOC single point with band energies (3 atoms, 144 k-points, with a search for the band edges over many further k-points): 12 s on 4 vCPUs (Intel Xeon).", "Together these used 2.3 vCPU-minutes."]}}